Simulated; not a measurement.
{"formula": "Mg3PdCu2", "space_group": "P-3m1", "property": "Bader charges", "method": {"name": "r²SCAN, with Bader's analysis of the density", "program": "our DFT code", "known_error": "In our tests on over 100 crystals, our DFT code's and VASP's mean charges of an element differed by 0.01 e in the median, and by about 0.3 e at most, in perchlorates, where our DFT code's match a calculation with all the electrons."}, "notes": ["Sites are numbered by element in the order of the structure's list, and are given only where an element's atoms differ by 0.05 e or more.", "A Bader charge is not an oxidation state: in a salt it's usually smaller, and in an alloy it also counts how the atoms share the space.", "Our own script averages the atoms' charges, and gives any maximum of the density on a bond between two like atoms of a non-metal or metalloid to those atoms.", "Electrons between the atoms, as in an electride, count as an atom's unless the density has a maximum there."], "values": {"mean_charges_e": {"Mg": 1.57, "Pd": -2.02, "Cu": -1.34}, "charges_of_unlike_sites_e": {"Cu1": -1.54, "Cu2": -1.14, "Cu3": -1.34}, "mean_basin_volumes_Å3": {"Mg": 5.7, "Pd": 28.9, "Cu": 23.2}}, "structure": {"cell": {"a": 4.435, "c": 10.847}, "sites": [["Mg", "2c", 0, 0, 0.2491], ["Mg", "2d", "1/3", "2/3", 0.0823], ["Mg", "2d", "1/3", "2/3", 0.5835], ["Pd", "2d", "1/3", "2/3", 0.3328], ["Cu", "1a", 0, 0, 0], ["Cu", "1b", 0, 0, 0.5], ["Cu", "2d", "1/3", "2/3", 0.8338]], "relaxed_in": "r²SCAN", "starting_structure": "a calculated one from the Alexandria database"}, "ground_state": {"method": "r²SCAN", "program": "our DFT code", "energy_above_hull_meV_per_atom": 46, "magnetic_order": "none"}, "run_times": {"this_property": ["Our DFT code, r²SCAN single point with Bader charges (12 atoms, 605 k-points): 35 s on 4 vCPUs (AMD EPYC)."]}}